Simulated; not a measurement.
{"formula": "ScZnAl", "space_group": "Imma", "property": "Bader charges", "method": {"name": "r²SCAN, with Bader's analysis of the density", "program": "our DFT code", "known_error": "In our tests on over 100 crystals, our DFT code's and VASP's mean charges of an element differed by 0.01 e in the median, and by about 0.3 e at most, in perchlorates, where our DFT code's match a calculation with all the electrons."}, "notes": ["A Bader charge is not an oxidation state: in a salt it's usually smaller, and in an alloy it also counts how the atoms share the space.", "Our own script averages the atoms' charges, and gives any maximum of the density on a bond between two like atoms of a non-metal or metalloid to those atoms.", "Electrons between the atoms, as in an electride, count as an atom's unless the density has a maximum there."], "caution": "The crystal's structure or ground state is in some doubt; see the notes after the results.", "structure": {"cell": {"a": 5.22, "b": 5.329, "c": 7.423}, "sites": [["Sc", "4e", 0, 0.25, 0.6256], ["Zn", "4c", 0.25, 0.25, 0.25], ["Al", "4a", 0, 0, 0]], "relaxed_in": "r²SCAN", "starting_structure": "a calculated one from the Alexandria database"}, "values": {"mean_charges_e": {"Sc": 1.4, "Zn": -1.21, "Al": -0.19}, "mean_basin_volumes_Å3": {"Sc": 12.6, "Zn": 21.0, "Al": 17.9}}, "ground_state": {"method": "r²SCAN", "program": "our DFT code", "energy_above_hull_meV_per_atom": 15, "magnetic_order": "none"}, "notes_on_the_results": {"notes": ["The remaining notes are on the crystal's structure and ground state.", "The crystal lies 15 meV per atom above another structure of this formula, one from our own calculations in space group P6_3mc."]}, "run_times": {"this_property": ["Our DFT code, r²SCAN single point with Bader charges (6 atoms, 10×10×10 k-mesh): 19 s on 4 vCPUs (AMD EPYC)."]}}